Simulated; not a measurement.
{"formula": "Rb3CrNp2S6", "space_group": "C2/m", "property": "effective masses", "method": {"name": "r²SCAN+rVV10 without spin–orbit coupling or phonons, as the bare bands' conductivity masses, averaged over each edge's carriers at 300 K", "program": "The DFT code and BoltzTraP2 26.3.1", "known_error": "We have no test on magnets or on bands as narrow as its electrons', whose masses depend strongly on the functional, and whose real carriers often hop as small polarons."}, "notes": ["A carrier's mass is the harmonic mean over directions.", "The distance to the next band is the least at one k-point, among the states within 0.1 eV of the edge.", "The moments are held in their order, which a real crystal may have lost at 300 K. Another order, even of nearly the same energy, can halve or double a heavy mass.", "Values are capped at 50 mₑ. A heavier mass is only rough, and the interpolation's noise can make it far too light.", "In reality an actinide's 5f bands are much changed by spin–orbit coupling and by correlation, which are left out, so the figures for any edge that is made of them are only a rough guide.", "The remaining notes are on the crystal's structure and ground state.", "A partly filled 5f shell has several states in r²SCAN, and a calculation can end in one that is up to 0.1 eV per atom above the lowest, with another gap and another ranking of the magnetic orders.", "The ground state's moments on neptunium are the spins alone, without the orbital moments that spin–orbit coupling brings. The real moments on neptunium, and their order, may be quite different, or they may vanish.", "r²SCAN puts the filled 5f levels of neptunium too high and the empty ones too low, so the real gap may be much wider than r²SCAN's.", "The ground state's two gaps alone don't show whether spin–orbit coupling has inverted the bands.", "With spin–orbit coupling a gap in r²SCAN+rVV10 is usually too narrow, unless the bands are inverted, so it needn't be nearer the real one than the gap without.", "r²SCAN+rVV10 can choose the wrong magnetic order, or give one to a crystal that really has none."], "caution": "Some of these results are doubtful; see the notes after them.", "structure": {"cell": {"a": 6.988, "b": 11.916, "c": 7.91, "beta": 106.65}, "sites": [["Rb", "2a", 0, 0, 0], ["Rb", "4g", 0, 0.3295, 0], ["Cr", "2d", 0, 0.5, 0.5], ["Np", "4h", 0, 0.1691, 0.5], ["S", "4i", 0.2598, 0, 0.6878], ["S", "8j", 0.2174, 0.3471, 0.6886]], "relaxed_in": "r²SCAN+rVV10", "starting_structure": "a calculated one from the Alexandria database"}, "values": {"electron_mass_mₑ": 4.3, "electron_masses_by_direction_mₑ": {"along a": 2.1, "along b": 4.6, "normal to the ab plane": "over 50"}, "electron_density_of_states_mass_mₑ": 5.7, "effective_density_of_conduction_states_at_300_K_per_cm3": 3.5e+20, "distance_to_the_next_conduction_band_of_its_spin_eV": 0.0, "hole_mass_mₑ": 2.9, "hole_masses_by_direction_mₑ": {"along b": 1.8, "along a": 2.0, "normal to the ab plane": "over 50"}, "hole_density_of_states_mass_mₑ": 3.0, "effective_density_of_valence_states_at_300_K_per_cm3": 1.3e+20, "distance_to_the_next_valence_band_of_its_spin_eV": 0.07}, "ground_state": {"method": "r²SCAN+rVV10", "program": "dft", "energy_above_hull_meV_per_atom": 57, "magnetic_order": "antiferromagnetic"}, "notes_on_the_results": {"notes": ["Spin–orbit coupling, which is left out, takes much of r²SCAN+rVV10's gap, so the real masses may be far from these, and even several times lighter.", "Electrons: 2.06 mₑ along a, 4.63 along b and 1200 normal to the ab plane, with a harmonic mean of 4.27. Their density-of-states mass, with all bands and valleys, is 5.75 mₑ. At the edge's own wavevector, the next band of its spin lies 0.06 eV higher. Among the states within 0.1 eV of the edge, that vertical distance falls to zero.", "Holes: 1.83 mₑ along b, 2.02 along a and 750 normal to the ab plane, with a harmonic mean of 2.87. Their density-of-states mass, with all bands and valleys, is 3.03 mₑ. At the edge's own wavevector, the next band of its spin lies 0.35 eV lower. Among the states within 0.1 eV of the edge, that vertical distance falls to about 0.07 eV.", "The gap of these bands, 0.34 eV, is well under HSE06's, 1.16, so their edges may be other states than the real ones, or have other shapes.", "The real crystal may be a metal, without these band edges.", "The magnetic cell is twice as large as the crystal's primitive cell. That folds the bands, so the next band can be the same one, brought from another wavevector."]}, "run_times": {"this_property": ["r²SCAN+rVV10 single point with band energies, 6 runs (24 atoms, 96 k-points, spin-polarised): from 3.5 min (bands at 1 k-point) to 9.0 min (bands at 320 k-points) on 16 vCPUs (Intel Xeon), summing to 36 min.", "BoltzTraP2, band interpolation and Boltzmann transport (24 atoms, 12 bands, 432 irreducible k-points): 5 s on 4 vCPUs (Intel Xeon).", "Together these used 9.7 vCPU-hours."]}}